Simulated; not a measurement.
{"formula": "Zr2ON2", "space_group": "P1", "property": "effective masses", "method": {"name": "r²SCAN without spin–orbit coupling or phonons, as the bare bands' conductivity masses, averaged over each edge's carriers at 300 K", "program": "The DFT code and BoltzTraP2 26.3.1", "known_error": "In our tests against HSE06 with spin–orbit coupling, r²SCAN's mean masses were 8% off for the electrons of 12 semiconductors and 13% off for the holes of nine, which were mostly too light."}, "notes": ["A carrier's mass is the harmonic mean over directions.", "The distance to the next band is the least at one k-point, among the states within 0.1 eV of the edge.", "Coordinates of k are in the reciprocal axes of the conventional cell.", "The remaining notes are on the crystal's structure and ground state.", "The gap in r²SCAN is typically 20 to 30% too narrow, by our tests."], "values": {"electron_mass_mₑ": 0.72, "electron_masses_by_direction_mₑ": {"at 23° from the normal to the ac plane": 0.67, "at 8° from a": 0.71, "at 8° from the normal to the ab plane": 0.79}, "electron_density_of_states_mass_mₑ": 0.72, "effective_density_of_conduction_states_at_300_K_per_cm3": 1.5e+19, "conduction_bottom_at": "Γ", "distance_to_the_next_conduction_band_eV": 0.65, "hole_mass_mₑ": 2.7, "hole_masses_by_direction_mₑ": {"at 8° from [11−1]": 1.7, "at 2° from [1−10]": 3.1, "at 17° from the normal to the ab plane": 5.1}, "hole_density_of_states_mass_mₑ": 4.4, "effective_density_of_valence_states_at_300_K_per_cm3": 2.3e+20, "valence_top_at": "zone-boundary point k = (−0.5, 0.5, 0.5)", "distance_to_the_next_valence_band_eV": 0.06}, "structure": {"cell": {"a": 8.778, "b": 8.787, "c": 8.788, "alpha": 109.43, "beta": 109.45, "gamma": 109.49}, "sites": [["Zr", "1a", 0, 0, 0], ["Zr", "1a", 0.0086, 0.5193, 0.5016], ["Zr", "1a", 0.0429, 0.2254, 0.7486], ["Zr", "1a", 0.2238, 0.695, 0.9692], ["Zr", "1a", 0.2523, 0.9665, 0.7051], ["Zr", "1a", 0.2632, 0.4754, 0.2249], ["Zr", "1a", 0.284, 0.258, 0.4652], ["Zr", "1a", 0.4683, 0.7306, 0.6819], ["Zr", "1a", 0.4986, 0.4368, 0.9308], ["Zr", "1a", 0.5101, 0.9445, 0.4347], ["Zr", "1a", 0.5323, 0.2269, 0.2615], ["Zr", "1a", 0.7156, 0.1856, 0.961], ["Zr", "1a", 0.7397, 0.9658, 0.2121], ["Zr", "1a", 0.7526, 0.4738, 0.7131], ["Zr", "1a", 0.7825, 0.7568, 0.4586], ["Zr", "1a", 0.9572, 0.7129, 0.1729], ["O", "1a", 0.0149, 0.9683, 0.7528], ["O", "1a", 0.0252, 0.0089, 0.2613], ["O", "1a", 0.2171, 0.7118, 0.2285], ["O", "1a", 0.4823, 0.2143, 0.9899], ["O", "1a", 0.5255, 0.519, 0.7291], ["O", "1a", 0.7929, 0.2456, 0.2444], ["O", "1a", 0.9762, 0.2431, 0.9714], ["O", "1a", 0.9763, 0.4265, 0.7045], ["N", "1a", 0.0291, 0.7391, 0.4437], ["N", "1a", 0.203, 0.4574, 0.4399], ["N", "1a", 0.2399, 0.2012, 0.6711], ["N", "1a", 0.2578, 0.7451, 0.7586], ["N", "1a", 0.2823, 0.2322, 0.1981], ["N", "1a", 0.2941, 0.4863, 0.9876], ["N", "1a", 0.4803, 0.9411, 0.173], ["N", "1a", 0.4917, 0.9882, 0.6867], ["N", "1a", 0.5129, 0.2054, 0.4924], ["N", "1a", 0.522, 0.7008, 0.4526], ["N", "1a", 0.7073, 0.7034, 0.1808], ["N", "1a", 0.7226, 0.9286, 0.945], ["N", "1a", 0.7435, 0.5076, 0.4793], ["N", "1a", 0.7639, 0.4377, 0.9543], ["N", "1a", 0.7898, 0.0246, 0.4901], ["N", "1a", 0.9926, 0.7476, 0.9443]], "relaxed_in": "r²SCAN", "starting_structure": "a calculated one from the Materials Project"}, "ground_state": {"method": "r²SCAN", "program": "dft", "energy_above_hull_meV_per_atom": 0, "magnetic_order": "none"}, "run_times": {"this_property": ["r²SCAN single point with band energies, 5 runs (40 atoms, 3×3×3 k-mesh): from 38 s (bands at 63 k-points) to 3.6 min (bands at 320 k-points) on 16 vCPUs (AMD EPYC), summing to 12 min.", "BoltzTraP2, band interpolation and Boltzmann transport (40 atoms, 8 bands, 588 irreducible k-points): 7 s on 4 vCPUs (AMD EPYC).", "Together these used 3.1 vCPU-hours."]}}